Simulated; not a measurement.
{"formula": "Sc4Zr2Sn3C3", "space_group": "C2/c", "property": "Mössbauer parameters", "of": {"nucleus": "119Sn"}, "method": {"name": "r²SCAN", "program": "dft", "known_error": "In our tests its isomer shifts missed 27 measured ones by 0.12 mm/s on average, and its splittings were typically a quarter off, and too large for tin(II)."}, "notes": ["The parameters are for atoms at rest. Velocities are for the γ ray of 23.87 keV. The splitting has the sign of eQVzz, for the excited level's tabulated quadrupole moment Q of −132 mb (Stone, IAEA, INDC(NDS)-0833, 2021). A site's number counts its element's sites in the structure's order.", "The isomer shift is against CaSnO₃ or SnO₂, from the density at the nucleus by a straight line that is fitted to the measured shifts of 27 sites. How well it ranks similar crystals hasn't been tested.", "Spin–orbit coupling is left out, which can move the gradients at and beside Sn. In our tests it moved some heavy elements' by next to nothing, and Bi's in Bi₂Se₃ by over half.", "The remaining notes are on the crystal's structure and ground state.", "r²SCAN puts grey tin, the reference for Sn, about 0.1 eV per atom too far below white tin, the metal (against the real difference in Mehl et al., arXiv:2010.07168). So a metal's formation energy can be about 0.1 eV too high for each Sn atom, as our fit to measured intermetallics also finds, with a wide scatter. That changes its energy above the hull only where elemental Sn is a competing phase."], "values": {"sites": {"Sn1": {"isomer_shift_mm_per_s": 2.17, "quadrupole_splitting_mm_per_s": 2.92, "Vzz_1e21_V_per_m2": -35.2, "asymmetry": 0, "Vzz_axis": "at 38° to its shortest bond (to Sc)"}, "Sn2": {"isomer_shift_mm_per_s": 2.18, "quadrupole_splitting_mm_per_s": 2.94, "Vzz_1e21_V_per_m2": -35.5, "asymmetry": 0.01, "Vzz_axis": "at 38° to its shortest bond (to Zr)"}}, "mean_isomer_shift_mm_per_s": 2.18}, "structure": {"cell": {"a": 10.12, "b": 5.844, "c": 15.119, "beta": 102.93}, "sites": [["Sc", "8f", 0.111, 0.0796, 0.0833], ["Sc", "8f", 0.2203, 0.0856, 0.4167], ["Zr", "8f", 0.0579, 0.4146, 0.918], ["Sn", "4e", 0, 0.9154, 0.25], ["Sn", "8f", 0.1653, 0.4181, 0.2492], ["C", "4c", 0.25, 0.25, 0], ["C", "8f", 0.0806, 0.2581, 0.5]], "relaxed_in": "r²SCAN", "starting_structure": "a calculated one from the Open Quantum Materials Database"}, "ground_state": {"method": "r²SCAN", "program": "dft", "energy_above_hull_meV_per_atom": 3, "magnetic_order": "none"}, "notes_on_the_results": {"notes": ["By Löwdin's projections, Sn1's valence shell holds 1.51 s and 2.94 p electrons, of which the p orbital along the axis of Vzz holds 1.30 electrons, and the two across it 0.82 each on average; Sn2's valence shell holds 1.52 s and 2.94 p electrons, of which the p orbital along the axis of Vzz holds 1.30 electrons, and the two across it 0.82 each on average. These counts move charge from anions to cations, so they compare only between sites with like neighbours, and to about 0.03 electron. In our tests such counts followed large changes of a gradient, but not always those of about 10%. In a few test crystals an s electron was worth about +3.6 mm/s of shift, and a p electron −0.4."]}, "run_times": {"this_property": ["r²SCAN single point with electric field gradients, 2 runs (24 atoms): 35 s (225 k-points) and 50 s (484 k-points) on 16 vCPUs.", "r²SCAN single point (24 atoms, 225 k-points): 44 s on 16 vCPUs (AMD EPYC).", "Together these used 34 vCPU-minutes."]}}